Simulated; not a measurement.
{"material": "amorphous Ge₃₉Sb₂₈Se₃₃", "family": "selector and phase-change alloys", "design": {"base": "Ge", "second": "Sb", "second_percent": 28, "third": "Se", "third_percent": 33, "fourth": null, "fourth_percent": 0}, "nominal_atomic_percent": {"Ge": 39.0, "Sb": 28.0, "Se": 33.0}, "method": "One cell of this glass, which learned potentials quenched from the melt and DFT then relaxed. One cell's values scatter about the glass's. The melts were cooled under a load, which was chosen to bring six trial glasses near their measured densities. So fast a quench leaves more disorder than a real glass has, and the composition may really crystallise or unmix. VASP then calculated the cells in r²SCAN+rVV10 at one k-point, without spin. A cell counts as relaxed if no force is over 0.15 eV/Å. A learned potential proposes how the ions follow a strain or a field, and directions in which it slides are pinned. That can leave one cell's modulus a fifth too high. The moduli are Voigt's averages, an upper bound. Neighbours are counted within 0.4 Å of the sum of their covalent radii but not across four-membered rings, and their means are over the atoms. The mean bond length averages each kind of bond's median. The formation energy is from the elements' crystals and molecules, whose runs had their own cutoff and k-meshes, with no correction. The electrons' responses are plain r²SCAN's. The spectrum is of independent electrons on a finer mesh, with the empty bands raised by HSE06's shift. Tauc's line is fitted where α is 100,000 to 400,000 per cm. The index is at 1550 nm, from that spectrum alone. The index leaves out the defects' absorption, below the Tauc gap or under 0.25 eV in r²SCAN. A nearly gapless cell's index can be a fifth from the others'.", "check_against_measurements": {"summary": "Against measurements on chalcogenide films and glasses, this method's mean error, and its root-mean-square error in a change, were: density 3% low and 4% (32 cases, and 1 with no value); Young's modulus 14% low and 20% (32 cases); index 7% high and 11% (18 cases); dielectric constant κ 4% high and 24% (8 cases, and 2 with no value); Tauc gap 22% low and 29% (27 cases). Over amorphous materials of all sorts, they were 1% high and 2% for 50 bond lengths, and 1% high and 13% for 53 coordination numbers. Between like materials the Tauc gap did no better than predicting no change. There were too few cases to judge dielectric constant κ. No formation energy or thermal conductivity was compared.", "properties": {"density": {"bar": "met", "least_change_taken_as_resolved": "10%"}, "Young's modulus": {"bar": "missed, with an error in a change of 20%, against a bar of 13% and 44% for predicting no change", "least_change_taken_as_resolved": "22%"}, "refractive index": {"bar": "missed, with an error in a change of 11%, against a bar of 3.5% and 22% for predicting no change", "least_change_taken_as_resolved": "13%"}, "mean bond length": {"bar": "missed, with an error in a change of 2.7% among films, against a bar of 2% and 22% for predicting no change", "least_change_taken_as_resolved": "4%"}, "mean coordination number": {"bar": "missed, with an error in a change of 13% (15% among films), against a bar of 10% and 69% for predicting no change", "least_change_taken_as_resolved": "17%"}}, "failed": {"Tauc gap, between like materials": "an error in a change of 29%, against a bar of 9% and 24% for predicting no change"}}, "atoms_in_the_cell": {"Ge": 39, "Sb": 28, "Se": 33}, "density_g_per_cm3": 5.188, "youngs_modulus_gpa": 28.441, "mean_coordination": 3.02, "mean_bond_length_angstrom": 2.584, "formation_energy_ev_per_atom": -0.026, "bulk_modulus_gpa": 21.877, "shear_modulus_gpa": 11.081, "failures": [], "structure_from_the_learned_potential": {"cubic_cell_side_angstrom": 14.145, "positions_angstrom": {"Ge": [[10.928, 8.004, 1.694], [2.577, 14.025, 5.067], [1.516, 6.381, 7.937], [2.413, 2.025, 10.848], [3.336, 5.156, 6.618], [4.288, 2.636, 12.204], [0.186, 4.142, 13.584], [13.662, 6.797, 6.552], [9.482, 12.694, 12.906], [6.331, 4.528, 0.243], [4.429, 11.052, 6.278], [3.891, 3.901, 0.088], [2.486, 2.051, 3.769], [9.603, 9.502, 8.622], [11.993, 12.109, 7.542], [9.807, 7.445, 7.325], [5.332, 0.168, 1.123], [0.069, 2.045, 0.74], [9.051, 3.891, 6.349], [0.571, 3.587, 11.238], [8.272, 2.768, 0.165], [5.737, 4.064, 10.886], [2.874, 13.936, 7.528], [14.079, 11.142, 6.35], [2.794, 2.03, 8.443], [6.772, 10.818, 0.748], [8.814, 7.576, 3.318], [4.658, 7.145, 12.203], [11.836, 6.28, 8.064], [0.566, 5.191, 3.34], [10.723, 2.985, 0.699], [13.061, 0.462, 12.027], [0.63, 5.863, 10.271], [13.629, 8.954, 13.292], [11.401, 11.188, 11.474], [5.514, 0.635, 12.846], [2.194, 9.95, 6.523], [3.595, 1.875, 1.552], [7.396, 9.628, 11.609]], "Sb": [[1.733, 13.701, 11.48], [4.241, 12.252, 3.918], [0.279, 12.852, 4.287], [12.402, 10.087, 2.475], [7.553, 1.183, 2.154], [5.532, 7.698, 8.252], [11.267, 3.691, 7.813], [9.804, 0.445, 3.897], [8.046, 1.109, 12.241], [13.464, 8.943, 4.926], [4.31, 11.77, 0.32], [7.901, 5.68, 8.006], [4.653, 8.065, 2.423], [8.736, 4.675, 3.873], [11.84, 5.108, 13.613], [9.557, 4.423, 10.037], [8.265, 11.605, 7.688], [4.545, 12.598, 11.657], [7.534, 2.442, 9.689], [1.638, 7.499, 12.168], [5.901, 1.177, 5.681], [0.957, 12.741, 8.846], [10.974, 3.009, 3.353], [8.648, 1.248, 6.49], [6.221, 3.228, 3.578], [13.227, 0.699, 8.075], [1.971, 5.85, 0.411], [6.654, 9.574, 6.335]], "Se": [[4.599, 3.38, 7.6], [3.769, 9.026, 0.252], [1.828, 0.466, 0.533], [1.928, 8.706, 4.48], [5.177, 9.219, 10.861], [5.024, 6.631, 5.853], [11.239, 8.513, 13.467], [6.558, 9.837, 2.934], [7.71, 11.945, 11.292], [11.883, 10.113, 9.109], [0.415, 9.346, 1.316], [2.589, 8.494, 8.45], [13.702, 11.115, 12.252], [11.46, 13.542, 10.584], [13.295, 4.867, 5.288], [4.044, 5.64, 10.178], [6.985, 5.608, 12.291], [7.627, 8.873, 13.797], [6.598, 6.325, 1.773], [0.138, 2.573, 3.116], [0.822, 2.796, 7.447], [4.831, 12.661, 7.998], [2.922, 4.407, 4.327], [12.574, 2.618, 10.913], [12.051, 0.906, 0.376], [10.196, 11.572, 5.947], [8.592, 12.275, 1.071], [8.943, 8.22, 10.534], [12.508, 6.682, 10.302], [12.218, 5.968, 1.906], [12.83, 0.342, 5.467], [6.621, 13.111, 4.462], [10.534, 7.929, 5.118]]}}, "structure_relaxed_by_dft": {"cubic_cell_side_angstrom": 14.148, "positions_angstrom": {"Ge": [[10.944, 8.222, 1.609], [2.548, 0.06, 4.969], [1.351, 5.529, 7.857], [2.417, 2.055, 10.798], [3.558, 5.183, 6.671], [4.341, 2.687, 12.096], [0.177, 4.039, 13.631], [13.961, 6.984, 6.57], [9.483, 12.581, 13.098], [6.38, 4.524, 0.205], [4.334, 11.279, 6.36], [3.941, 3.882, 0.016], [2.534, 2.273, 3.731], [9.533, 9.433, 8.587], [12.06, 11.775, 7.323], [9.904, 7.369, 7.272], [5.392, 0.19, 0.961], [0.016, 2.025, 0.851], [9.069, 3.904, 6.471], [0.512, 3.504, 11.286], [8.219, 2.736, 0.249], [5.824, 4.098, 10.791], [2.625, 14.125, 7.44], [14.071, 10.999, 6.004], [2.772, 2.196, 8.388], [6.592, 10.677, 0.85], [8.827, 7.544, 3.236], [4.73, 7.128, 12.243], [12.058, 6.346, 8.017], [0.448, 5.442, 3.385], [10.688, 3.057, 0.822], [13.019, 0.311, 12.198], [0.674, 5.772, 10.313], [13.731, 8.944, 13.271], [11.414, 11.026, 11.436], [5.57, 0.688, 12.714], [2.233, 9.988, 6.529], [3.649, 1.892, 1.528], [7.34, 9.632, 11.665]], "Sb": [[1.749, 13.728, 11.44], [4.223, 12.314, 3.891], [0.2, 13.009, 4.169], [12.31, 10.46, 2.252], [7.675, 0.91, 2.139], [5.319, 7.977, 8.314], [11.429, 3.756, 7.75], [10.369, 0.458, 4.196], [8.143, 1.135, 12.249], [13.545, 8.868, 4.44], [4.201, 11.888, 0.415], [7.908, 5.722, 8.053], [4.436, 7.847, 2.439], [8.634, 4.637, 3.959], [11.858, 5.075, 13.634], [9.684, 4.436, 9.994], [8.311, 11.728, 7.931], [4.495, 12.607, 11.658], [7.67, 2.412, 9.688], [1.676, 7.388, 12.226], [6.126, 1.001, 5.735], [0.869, 12.739, 8.836], [10.997, 3.186, 3.445], [8.865, 1.209, 6.653], [6.302, 2.949, 3.57], [12.535, 0.062, 8.332], [1.966, 5.742, 0.467], [6.598, 9.898, 6.465]], "Se": [[4.757, 3.261, 7.503], [3.61, 8.883, 0.309], [1.786, 0.434, 0.711], [2.121, 9.039, 4.306], [5.106, 9.32, 10.945], [5.156, 6.749, 5.902], [11.361, 8.394, 13.342], [6.309, 9.689, 3.038], [7.734, 11.94, 11.432], [11.884, 10.028, 9.045], [0.388, 9.558, 1.284], [2.656, 8.555, 8.399], [13.795, 10.956, 11.976], [11.314, 13.447, 10.671], [13.069, 5.133, 5.243], [4.163, 5.658, 10.065], [7.096, 5.579, 12.255], [7.414, 8.745, 13.83], [6.582, 6.26, 1.787], [0.148, 2.778, 3.152], [0.817, 3.153, 7.449], [4.59, 12.896, 8.102], [2.984, 4.579, 4.334], [12.571, 2.41, 10.931], [11.965, 0.93, 0.607], [10.079, 11.593, 5.962], [8.617, 11.922, 1.153], [8.889, 8.228, 10.561], [12.583, 6.675, 10.351], [12.146, 6.071, 1.901], [12.855, 0.576, 5.475], [6.71, 12.98, 4.373], [10.457, 8.071, 5.054]]}}, "run_times": ["melt and quench on a learned NEP in LAMMPS, and an anneal on PET-MAD-S 1.6, 6 runs (100 atoms): 1,299 to 1,383 s each on 4 vCPUs (AMD EPYC).", "r²SCAN+rVV10 relaxation in VASP, 6 runs (100 atoms): 438 to 1,262 s each on 16 vCPUs (AMD EPYC).", "r²SCAN response to a field in VASP, with no result, 2 runs: 84 to 92 s each on 16 vCPUs (AMD EPYC).", "r²SCAN+rVV10 elastic constants in VASP, 6 runs (100 atoms): 588 to 1,357 s each on 16 vCPUs (AMD EPYC).", "HSE06 levels in VASP, 4 runs (100 atoms): 154 to 244 s each on 16 vCPUs (AMD EPYC).", "r²SCAN optical spectrum in VASP, 4 runs (100 atoms): 397 to 564 s each on 16 vCPUs (AMD EPYC).", "r²SCAN response to a field in VASP, 2 runs (100 atoms): 2,522 to 3,357 s each on 16 vCPUs (AMD EPYC).", "r²SCAN+rVV10 force constants in VASP, 2 runs (100 atoms): 683 to 711 s each on 16 vCPUs (AMD EPYC)."]}